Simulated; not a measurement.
{"formula": "NaGeS2", "space_group": "P2/m", "property": "refractive index and optical absorption", "method": {"name": "r²SCAN by independent particles, moved to HSE06's gap, without excitons, local fields, phonons or spin–orbit coupling", "program": "dft", "known_error": "In our tests on 54 crystals with direct gaps over 1.2 eV, it missed the refractive index measured below the gap by 3% on average, while Abbe numbers were about a quarter too high, and absorption near the edge was often only half the measured."}, "notes": ["The onsets share the error of HSE06's gap. In our tests on 150 semiconductors to which it gave 1 to 4 eV, HSE06 missed the measured gap by 0.3 eV on average, and was up to about 1 eV too narrow in ionic ones.", "Coordinates of k are in the reciprocal axes of the conventional cell.", "The remaining notes are on the crystal's structure and ground state.", "The gap in r²SCAN is typically 20 to 30% too narrow, by our tests."], "caution": "Some of these results are doubtful; see the notes after them.", "values": {"refractive_index_at_long_wavelengths": 2.18, "electronic_permittivity": 4.77, "refractive_index_at_589_nm": 2.33, "refractive_index_at_589_nm_by_polarisation": {"perpendicular to the ab plane": 2.26, "along a": 2.33, "along b": 2.4}, "birefringence_at_long_wavelengths": 0.116, "birefringence_at_589_nm": 0.136, "abbe_number": null, "onset_of_direct_absorption_at_1_per_μm_eV": 2.36, "onset_above_band_gap_eV": 0.34, "onset_of_direct_absorption_at_10_per_μm_eV": 4.03, "direct_absorption_at_589_nm_per_μm": 0.31, "efficiency_of_an_ideal_solar_cell_0.5_μm_thick_by_direct_absorption_percent": 14.8}, "structure": {"cell": {"a": 6.79, "b": 3.621, "c": 8.381, "beta": 111.91}, "sites": [["Na", "1a", 0, 0, 0], ["Na", "1g", 0.5, 0, 0.5], ["Ge", "2n", 0.0462, 0.5, 0.6549], ["S", "2m", 0.2689, 0, 0.7606], ["S", "2n", 0.2183, 0.5, 0.2632]], "relaxed_in": "r²SCAN", "starting_structure": "a calculated one from the Alexandria database"}, "ground_state": {"method": "r²SCAN", "program": "dft", "energy_above_hull_meV_per_atom": 15, "magnetic_order": "none"}, "notes_on_the_results": {"notes": ["Every transition is moved up by 0.65 eV, which makes the least direct gap 2.03 eV, as in HSE06. That is also its band gap, to within 0.02 eV.", "The transition across r²SCAN's least direct gap, at the zone-boundary point k = (0, 0, 0.5), is forbidden or nearly so: its Kane energy 2|p|²/m is under 0.01 eV. The first transition at that point whose mean Kane energy is 1 eV or more lies 2.05 eV higher.", "Direct absorption that is under 1 per μm, but can still matter in a thick piece, begins at the least direct gap of 2.03 eV.", "Some polarisation reaches 1 per μm at 2.11 eV, and at 3.16 eV all of them do, a spread of 1.04 eV. The first polarisation lies along b and the last at 22° from a, 90° apart.", "Up to 9 eV, the mean ε₂, smoothed by 0.1 eV, has peaks of 6.0 at 5.3 eV, 7.6 at 6.4 eV and 6.7 at 8.4 eV.", "Light of 589 nm lies above the direct gap, so the index there is the real part of a complex one, which we haven't tested and which can change fast with the wavelength. The mean index rises by 0.0989 from 656 to 486 nm, for an Abbe number of 13.5, which doesn't count, since the crystal absorbs at or near those wavelengths.", "Sunlight (AM1.5G) offers 14.1 mA/cm² above the band gap of 2.02 eV, of which a film 500 nm thick on a mirror, with no reflection at its front, absorbs 9.4. With only the radiative loss of a perfect absorber with that gap, a film's efficiency would be 14.8%.", "The remaining notes are on the crystal's structure and ground state.", "Another structure of this formula, one built by analogy with a form of LiGeSe₂, in space group P-1, lies 13 meV per atom below the crystal."]}, "run_times": {"this_property": ["HSE06 single point with band energies (8 atoms, 96 k-points, bands at 2 k-points): 17 s on 16 vCPUs (AMD EPYC).", "r²SCAN single point with independent-particle optics (8 atoms, 96 k-points, 48-point k-mesh for the optics, 71 bands, k·p interpolation between the k-points): 32 s on 4 vCPUs (AMD EPYC).", "r²SCAN single point with independent-particle optics (8 atoms, 96 k-points, 1 k-point for the optics, 13 empty bands): 10 s on 4 vCPUs (AMD EPYC).", "Together these used 7.3 vCPU-minutes."]}}